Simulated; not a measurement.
{"formula": "BaLaIn4", "space_group": "F-43m", "property": "plasma frequency and Fermi velocity", "method": {"name": "r²SCAN", "program": "The DFT code and BoltzTraP2 26.3.1", "known_error": "In our tests on 28 metals, its plasma frequencies missed the measured ones by 13% in the median and were mostly too high, most of all in the magnets Fe and FeSn, at 1.7 and 2.6 times the measured."}, "notes": ["BoltzTraP2 interpolated the bands from 56 irreducible k-points. The sums over the Fermi surface are at 300 K, without spin–orbit coupling. The plasma frequency is Drude's, unscreened. All electrons are taken to have one mean free path λ, which isn't calculated. Correlations that make electrons heavier are left out."], "values": {"plasma_frequency_eV": 3.81, "rms_fermi_velocity_1e5_m_per_s": 5.84, "resistivity_times_mean_free_path_1e-16_ohm_m2": 20.8}, "structure": {"cell": {"a": 8.856}, "sites": [["Ba", "4a", 0, 0, 0], ["La", "4c", 0.25, 0.25, 0.25], ["In", "16e", 0.6247, 0.6247, 0.6247]], "relaxed_in": "r²SCAN", "starting_structure": "a calculated one from the Alexandria database"}, "ground_state": {"method": "r²SCAN", "program": "dft", "energy_above_hull_meV_per_atom": 90, "magnetic_order": "none"}, "notes_on_the_results": {"notes": ["On their own k-mesh, these sums have 0.47 states per eV and atom at the Fermi level."]}, "run_times": {"this_property": ["r²SCAN single point with band energies, 2 runs (6 atoms, 7×7×7 k-mesh): 11 s (bands at 22 k-points) and 14 s (bands at 56 k-points) on 4 vCPUs (AMD EPYC).", "r²SCAN single point with band energies (6 atoms, 7×7×7 k-mesh, bands at 320 k-points): 18 s on 16 vCPUs (AMD EPYC).", "BoltzTraP2, band interpolation and Boltzmann transport, 2 runs (6 atoms, 4 bands): 10 s (22 irreducible k-points) and 11 s (56 irreducible k-points) on 4 vCPUs (AMD EPYC).", "Together these used 7.9 vCPU-minutes."]}}